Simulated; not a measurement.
{"fragment": "Sc(cyclo[CCHCHCHCH])Cp", "formula": "ScC10H9", "abbreviations": {"Cp": "cyclopentadienyl, C5H5"}, "face": "ScSi(010)", "about": "Part of a network of reactions for the thermal atomic layer deposition of ScSi on itself. The slab was cut from the crystal at rev-vdW-DF2's lattice (a = 3.975, b = 9.870, c = 3.658 Å), and is 7.6 Å thick, with its lowest 50% of atoms held and Sc and Si outermost. In rev-vdW-DF2 it had the lowest surface energy of 26 endings of 9 low-index faces that aren't polar, each in its smallest cell, at chemical potentials midway between those of the film's equilibria with its two neighbouring solids. In rev-vdW-DF2's tests of this slab with Cl, CO and an adatom, a finer k-mesh than the energies' moved an energy of adsorption by up to 0.01 eV (0.6%), a wider cell (where the site was the same) by 0.007 eV (0.3%), and more held layers by 0.02 eV (1.1%), where the percentages are of those energies' mean size. Its low work function can bring the program's warning of density in the vacuum, but 7.5 Å more vacuum moved the energies of HN(CH₃)₂, CH₃ and Br by at most 0.001 eV (0.1% of their binding).", "method": "Plane-wave PAW DFT. rev-vdW-DF2 made the structures and vibrations, from starts that learned potentials proposed, and r²SCAN+rVV10, optB88-vdW and RPBE are single points on those structures. optB88-vdW is close kin to rev-vdW-DF2, so their agreement shows little, and RPBE has no dispersion, so it binds large fragments too weakly. A star marks what is adsorbed. Each fragment is alone in its cell on a clean face, where a film that grows is crowded and rough. Energies are electronic, with no zero-point energy unless they say so. The slab is Sc44Si44, with its lowest 44 atoms held, in a cell of 1.60 nm² by 25 Å, with a dipole correction. Its k-mesh is 2×2 shifted for structures and 2×2 shifted for energies, which are extrapolated from a Gaussian smearing of 0.2 eV. Each energy had a search for lower electronic states. rev-vdW-DF2's also tested for a magnet, and the other methods have spin only where it found one. Free molecules and solids were relaxed in rev-vdW-DF2 too, in cells and meshes of their own, and each method has one cutoff for them and the slab. Atoms count as bonded within 1.22 times the sum of their covalent radii plus 0.1 Å, and hollows of different stacking aren't told apart. Wavenumbers are with the slab held still, so by the reduced mass the stretch of a bond to one of its atoms is too low, by up to about half where that atom is much the lighter.", "search": "The learned potential PET-MAD relaxed 112 starts, which were made by docking it at random sites. It then tried 96 changes to the lowest. Another learned potential relaxed 144 more starts. DFT relaxed 3 of the proposed structures.", "known_errors": ["Against 9 binding energies of H, O and small molecules on Ru, Rh and Ir, derived from measurements, the mean absolute error was 0.33 eV (29% of the mean size) in rev-vdW-DF2, 0.49 (43%) in r²SCAN+rVV10, 0.33 (29%) in optB88-vdW and 0.29 (25%) in RPBE. In rev-vdW-DF2, all of them were too strong. RPBE's error is mostly that of NH₃ and two alkanes, which it binds too weakly or not at all. In rev-vdW-DF2, 7 differences between them of over 0.2 eV (0.61 on average) were 25% off, and 100% had the right sign. So rev-vdW-DF2 missed our pass mark (0.2 eV and 25%, with differences under 50% off and 85% right in sign). Trends between faces are barely tested. No measured case had a halogen, a precursor or a large ligand, or was on Mo or a compound.", "In all 26 whole reactions that were checked against tabulated enthalpies (of metal halides, carbonyls and RuO₄), all four methods put the way from the gaseous precursor to the film too far uphill, by a mean 1.6 to 1.9 eV a molecule (47% to 57% of the mean size). Their spread doesn't show this error, and how it's shared among the steps is unknown.", "A random 75 early fragments were searched again, about three times as hard and from another seed. In rev-vdW-DF2 that found a state over 0.1 eV lower (3% of a mean formation energy) in 6 of them, by at most 0.8 eV. The larger ones among them had had about 50 to 65 starts on PET-MAD, where later ones have 112."], "formation_energy_eV": {"reaction": "Sc(solid) + 10 CH4(g) → Sc(cyclo[CCHCHCHCH])(Cp)* + 15.5 H2(g)", "rev-vdW-DF2": 7.73, "r²SCAN+rVV10": 8.99, "optB88-vdW": 7.58, "RPBE": 10.69, "range": "3.11 eV, 36% of their mean size (1.41 eV without RPBE)", "signs": "agree"}, "in_rev-vdW-DF2": {"bonded": "Sc to 4 Sc and 1 Si; C to 1 Sc (×4); H to 1 Sc (×4); C to 2 Sc", "bonds_to_the_slab_Å": {"Sc1–Si(s)": [2.8], "Sc1–Sc(s)": [3.43, 3.43, 3.52, 3.52], "C2–Sc(s)": [2.65], "H3–Sc(s)": [2.24], "C10–Sc(s)": [2.64], "H11–Sc(s)": [2.23], "C12–Sc(s)": [2.32, 2.32], "C13–Sc(s)": [2.53], "H14–Sc(s)": [2.28], "C19–Sc(s)": [2.53], "H20–Sc(s)": [2.28]}, "own_bonds_Å": {"Sc1–C2": 2.39, "Sc1–C4": 2.46, "C2–C4": 1.43, "Sc1–C6": 2.52, "C4–C6": 1.41, "Sc1–C8": 2.47, "C6–C8": 1.41, "Sc1–C10": 2.39, "C2–C10": 1.47, "C8–C10": 1.43, "Sc1–C12": 2.42, "Sc1–C13": 2.42, "C12–C13": 1.43, "Sc1–C15": 2.47, "C13–C15": 1.43, "Sc1–C17": 2.47, "C15–C17": 1.42, "Sc1–C19": 2.42, "C12–C19": 1.43, "C17–C19": 1.43}, "bader_charge_e": -0.89, "bader_charges_e": {"Sc1": 1.46, "C2": -0.33, "C4": -0.15, "C6": -0.1, "C8": -0.15, "C10": -0.33, "C12": -0.57, "C13": -0.27, "C15": -0.13, "C17": -0.13, "C19": -0.27}, "work_function_eV": {"clean": 2.94, "with_it": 2.91}, "d_band_centre_of_the_bonded_atoms_when_clean_eV": 1.38, "largest_move_of_a_slab_atom_Å": 0.23, "wavenumbers_cm-1": "58 75 94 108 121 123 157 196 196 247 261 275 324 330 390 570 585 601 621 648 691 755 756 764 785 818 819 820 847 858 880 908 917 997 1022 1033 1033 1049 1084 1085 1102 1181 1182 1263 1320 1344 1344 1382 1396 1401 1438 2794 2805 2899 2903 3113 3116 3119 3131 3135", "poses_and_their_eV_above_it_on_the_structures_mesh": [["Sc to 4 Sc and 1 Si; C to 1 Sc (×4); H to 1 Sc (×4); C to 2 Sc", 0.0], ["Sc to 4 Sc and 1 Si; C to 1 Sc (×4); H to 1 Sc (×3)", 0.19]], "structure_Å": "Sc1 0.00 0.00 2.34; C2 -0.74 2.27 2.45; H3 -0.72 3.23 1.90; C4 -0.07 2.05 3.70; H5 0.85 2.53 4.02; C6 -0.81 1.10 4.45; H7 -0.52 0.70 5.42; C8 -1.93 0.70 3.70; H9 -2.68 -0.02 4.01; C10 -1.93 1.41 2.45; H11 -2.84 1.69 1.89; C12 1.38 -1.90 1.76; C13 2.17 -1.05 2.60; H14 3.09 -0.50 2.34; C15 1.61 -1.01 3.91; H16 2.01 -0.46 4.76; C17 0.47 -1.84 3.91; H18 -0.18 -2.05 4.77; C19 0.34 -2.39 2.60; H20 -0.47 -3.10 2.34; Si(s) 0.06 -0.08 -0.46; Sc(s) 0.39 2.55 0.07; Sc(s) 2.62 -0.81 0.13; Sc(s) -2.54 0.43 0.07; Sc(s) -0.03 -2.74 0.13"}, "run_times": ["a search for a fragment's poses with the learned potential PET-MAD (108 atoms): 1,207 s on 16 vCPUs (AMD EPYC).", "relaxations with a learned potential, and not DFT (108 atoms): 37 s on one shared H100.", "rev-vdW-DF2 relaxation of a slab, 4 runs (88 to 108 atoms): 95 to 456 s each on 16 vCPUs (AMD EPYC, Intel Xeon).", "rev-vdW-DF2 single point on a slab, with a search for lower electronic states, 3 runs (88 to 108 atoms): 84 to 279 s each on 16 vCPUs (AMD EPYC, Intel Xeon).", "r²SCAN+rVV10 single point on a slab, with a search for lower electronic states, 2 runs (88 to 108 atoms): 126 to 181 s each on 16 vCPUs (AMD EPYC).", "optB88-vdW single point on a slab, with a search for lower electronic states, 2 runs (88 to 108 atoms): 42 to 48 s each on 16 vCPUs (AMD EPYC, Intel Xeon).", "RPBE single point on a slab, with a search for lower electronic states, 2 runs (88 to 108 atoms): 42 to 98 s each on 16 vCPUs (AMD EPYC, Intel Xeon).", "rev-vdW-DF2 force constants of an adsorbate by finite differences in the DFT code, 4 runs (108 atoms): 633 to 1,181 s each on 16 vCPUs (AMD EPYC, Intel Xeon)."]}